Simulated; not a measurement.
{"formula": "Mo2CoB2", "space_group": "P4/mbm", "property": "orbital make-up of the electronic states", "method": {"name": "r²SCAN, with Löwdin's projections of the states", "program": "our DFT code", "known_error": "In our tests on 61 crystals, our DFT code and VASP agreed within 0.05 eV on a centre and 1 point on a share nine times in ten, but another choice of orbitals often changes a share by 10 to 60% of itself, and typically moves a centre by 0.1 eV, or by 0.3 for an early metal's d and 0.7 for a metal's p."}, "notes": ["Our DFT code projects the states on free atoms' orbitals, made orthogonal by Löwdin's method, and our own script averages over energy, so counts and shares are approximate.", "A shell's centre is the mean energy of the middle 80% of its filled states, over all its element's atoms, and its marks are the means around their 10% and 90% points. Its count includes its share of the bonds, so a formally empty shell has one too.", "Energies are from the Fermi level, and states are counted down to −12 eV, or −17 for Mo 4d and B 2p. A shell may have gaps between its marks, so its centre is a mean and needn't be a level. Weight in a distant band can pull a mark far out, and the centre too.", "Densities of states are of both spins, and are converged to about 5%, except beside narrow peaks and in dips. Those at the Fermi level are averaged over about 0.1 eV, so beside a steep edge they take in its tail.", "The rest of the states lies in shells that aren't named, such as most elements' outer s, or in no orbital, as between the atoms. Most metals' empty p shells aren't projected on, so their neighbours' counts and shares take in part of that weight.", "The remaining notes are on the crystal's structure and ground state.", "r²SCAN puts the magnetic metals Cr, Fe and Co too low in energy beside many of their compounds, so one that has been made can seem unstable, most of all where that element is among its competing phases.", "r²SCAN can give a metal moments that are too large, or that the real one lacks, and can choose the wrong order."], "caution": "The crystal's structure or ground state is in some doubt; see the notes after the results.", "structure": {"cell": {"a": 5.689, "c": 3.179}, "sites": [["Mo", "4g", 0.1779, 0.6779, 0], ["Co", "2b", 0, 0, 0.5], ["B", "4h", 0.3866, 0.8866, 0.5]], "relaxed_in": "r²SCAN", "starting_structure": "a calculated one from the Alexandria database"}, "values": {"filled_shells": {"Mo 4d": {"electrons_per_atom": 5.2, "centre_eV": -3.63, "lower_mark_eV": -7.4, "upper_mark_eV": -0.7}, "Co 3d": {"electrons_per_atom": 7.7, "centre_eV": -2.61, "lower_mark_eV": -4.8, "upper_mark_eV": -0.5}, "B 2p": {"electrons_per_atom": 2.5, "centre_eV": -4.79, "lower_mark_eV": -8.2, "upper_mark_eV": -2.3}}, "states_at_the_fermi_level_per_eV_per_atom": 0.45, "mean_states_per_eV_per_atom_in_ranges_from_the_fermi_level": {"−1.5 to 0 eV": 0.57, "−0.3 to 0 eV": 0.53, "0 to 0.3 eV": 0.5, "0 to 1.5 eV": 0.62}, "shares_at_the_fermi_level_percent": {"Mo 4d": 50, "Co 3d": 42, "B 2p": 5, "the rest": 3}, "states_at_the_fermi_level_per_eV_per_atom_of_its_element": {"Mo 4d": 0.56, "Co 3d": 0.95, "B 2p": 0.055}}, "ground_state": {"method": "r²SCAN", "program": "our DFT code", "energy_above_hull_meV_per_atom": 75, "magnetic_order": "ferrimagnetic"}, "notes_on_the_results": {"notes": ["Within 1.5 eV of the Fermi level the density of states, per eV and atom and averaged over about 0.1 eV, is highest (0.89) at −0.60 eV. Within 1.5 eV of the Fermi level it is lowest (0.34) at −1.25 eV.", "The remaining notes are on the crystal's structure and ground state.", "The crystal lies 75 meV per atom above another structure of this formula, one from the Materials Project in space group Immm.", "A distortion to a lower symmetry shifts atoms by up to 0.05 Å, which is averaged out in the structure that is given."]}, "run_times": {"this_property": ["Our DFT code, r²SCAN single point with density of states (20 atoms, 7×7×7 k-mesh, 13×13×13 k-mesh for the density of states, spin-polarised): 2.6 min on 16 vCPUs (Intel Xeon)."]}}